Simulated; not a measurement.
{"formula": "MgNi6Al5", "space_group": "Immm", "property": "orbital make-up of the electronic states", "method": {"name": "r²SCAN, with Löwdin's projections of the states", "program": "our DFT code", "known_error": "In our tests on 61 crystals, our DFT code and VASP agreed within 0.05 eV on a centre and 1 point on a share nine times in ten, but another choice of orbitals often changes a share by 10 to 60% of itself, and typically moves a centre by 0.1 eV, or by 0.3 for an early metal's d and 0.7 for a metal's p."}, "notes": ["Our DFT code projects the states on free atoms' orbitals, made orthogonal by Löwdin's method, and our own script averages over energy, so counts and shares are approximate.", "A shell's centre is the mean energy of the middle 80% of its filled states, over all its element's atoms, and its marks are the means around their 10% and 90% points. Its count includes its share of the bonds, so a formally empty shell has one too.", "Energies are from the Fermi level, and states are counted down to −12 eV, or −17 for Al 3p. A shell may have gaps between its marks, so its centre is a mean and needn't be a level. Weight in a distant band can pull a mark far out, and the centre too.", "Densities of states are of both spins, and are converged to about 5%, except beside narrow peaks and in dips. Those at the Fermi level are averaged over about 0.1 eV, so beside a steep edge they take in its tail.", "The rest of the states lies in shells that aren't named, such as most elements' outer s, or in no orbital, as between the atoms. Most metals' empty p shells aren't projected on, so their neighbours' counts and shares take in part of that weight."], "structure": {"cell": {"a": 4.077, "b": 5.773, "c": 12.242}, "sites": [["Mg", "2a", 0, 0, 0], ["Ni", "4h", 0, 0.2375, 0.5], ["Ni", "8l", 0, 0.2561, 0.1714], ["Al", "2d", 0.5, 0, 0.5], ["Al", "4i", 0, 0, 0.3329], ["Al", "4j", 0.5, 0, 0.1643]], "relaxed_in": "r²SCAN", "starting_structure": "a calculated one from the Alexandria database"}, "values": {"filled_shells": {"Ni 3d": {"electrons_per_atom": 9.0, "centre_eV": -2.27, "lower_mark_eV": -3.8, "upper_mark_eV": -1.1}, "Al 3p": {"electrons_per_atom": 2.5, "centre_eV": -4.3, "lower_mark_eV": -8.1, "upper_mark_eV": -1.2}}, "states_at_the_fermi_level_per_eV_per_atom": 0.43, "mean_states_per_eV_per_atom_in_ranges_from_the_fermi_level": {"−1.5 to 0 eV": 0.52, "−0.3 to 0 eV": 0.5, "0 to 0.3 eV": 0.39, "0 to 1.5 eV": 0.28}, "shares_at_the_fermi_level_percent": {"Ni 3d": 58, "Al 3p": 27, "the rest": 15}, "states_at_the_fermi_level_per_eV_per_atom_of_its_element": {"Ni 3d": 0.5, "Al 3p": 0.27}}, "ground_state": {"method": "r²SCAN", "program": "our DFT code", "energy_above_hull_meV_per_atom": 6, "magnetic_order": "none"}, "notes_on_the_results": {"notes": ["Within 1.5 eV of the Fermi level the density of states, per eV and atom and averaged over about 0.1 eV, is highest (1.46) at the lower end of that range. Within 1.5 eV of the Fermi level it is lowest (0.16) at the upper end of that range."]}, "run_times": {"this_property": ["Our DFT code, r²SCAN single point with density of states (12 atoms, 9×9×9 k-mesh, 17×17×17 k-mesh for the density of states): 39 s on 16 vCPUs (AMD EPYC)."]}}